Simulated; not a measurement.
{"formula": "Ti3Rh2Pt", "space_group": "Cmmm", "property": "magnetic ground state among collinear orders", "method": {"name": "r²SCAN", "program": "dft", "known_error": "On metals with no moment on V to Ni or in an f shell in our tests, it told rightly whether a magnet has a net moment or is an antiferromagnet in 4 of 7, gave moments to 7 of 18 that have no magnetic order, and made weak magnets' moments several times too large. Its competing phases and elements may have used any of our builds. Put on one zero, their energies agreed within 0.13 meV per atom in nine of ten, but about one magnetic run in fifty ended in another state."}, "notes": ["The moments are spins alone, and a site's is that within a sphere whose radius is about 0.4 of its atom's shortest bond.", "A label such as Ti1 counts that element's sites, in the structure's order.", "The values with spin–orbit coupling rest on a further run, with no atom moved and the spins started along c. All the others leave it out."], "caution": "Some of these results are doubtful; see the notes after them.", "structure": {"cell": {"a": 4.081, "b": 12.215, "c": 3.601}, "sites": [["Ti", "2a", 0, 0, 0], ["Ti", "4i", 0, 0.3312, 0], ["Rh", "4j", 0, 0.166, 0.5], ["Pt", "2c", 0.5, 0, 0.5]], "relaxed_in": "r²SCAN", "starting_structure": "a calculated one from the Alexandria database"}, "values": {"magnetic_order": "antiferromagnetic", "kind_of_order_is_decided_in_this_method": true, "net_moment_μB_per_formula_unit": 0.0, "site_moments_μB": {"Ti1": [0.43, -0.43], "Ti2": [0.45, -0.45]}, "with_spin_orbit": {"sizes_of_spin_moments_μB": {"Ti": 0.43}}, "without_it_on_the_same_k_points": {"sizes_of_spin_moments_μB": {"Ti": 0.43}}, "list_of_orders": [{"order": "the ground state's order (spins opposed in none of the Ti2–Ti2 pairs at 2.85 Å and all of the Ti1–Ti1 pairs at 3.60 Å)", "energy_meV_per_magnetic_atom": -9.2}, {"order": "parallel spins", "energy_meV_per_magnetic_atom": 0}, {"order": "spins opposed in all of the Ti2–Ti2 pairs at 2.85 Å and none of the Ti1–Ti1 pairs at 3.60 Å (0.3 μB on Ti)", "energy_meV_per_magnetic_atom": 7.2}]}, "ground_state": {"method": "r²SCAN", "program": "dft", "energy_above_hull_meV_per_atom": 28}, "notes_on_the_results": {"notes": ["By their coarse meshes of k-points, the list's energies can be several meV off.", "Spins are parallel out to 2.90 Å, and opposed in all of the Ti1–Ti1 pairs at 3.60 Å and in all of the Ti2–Ti2 pairs at 3.60 Å. The spins form alternating (001) layers, 3.6 Å apart. DFT often gives a metal weak moments that the real one lacks, so this one's may not be real.", "This is the lowest state found from 14 collinear starts. The list's distances and energies, per Ti, are from rougher runs with fewer k-points, on the structure relaxed from parallel spins. With the full k-points, and relaxed only where that promised a gain, this state lies 9.4 meV per Ti below parallel spins. Relaxing this order promised next to no gain, so its structure is the one to which the parallel start relaxed. The list leaves out further states, from +7.5 up."]}}